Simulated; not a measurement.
{"formula": "HfZrC", "space_group": "P3m1", "property": "electric field gradients and quadrupole couplings", "method": {"name": "r²SCAN", "program": "dft", "known_error": "In our tests on 74 crystals, 83 quadrupole couplings of various elements lay typically 10% from the measured ones, and within 25% four times in five, though small ones can be far off."}, "notes": ["The gradients are for atoms at rest. Vzz is the tensor's principal value of largest size. A coupling is the size of eQVzz/h, for the isotope's tabulated quadrupole moment Q (Stone, IAEA, INDC(NDS)-0833, 2021).", "Spin–orbit coupling is left out, which can move the gradients at and beside Hf. In our tests it moved some heavy elements' by next to nothing, and Bi's in Bi₂Se₃ by over half."], "caution": "Some of these results are doubtful; see the notes after them.", "values": {"sites": {"Hf": {"Vzz_1e21_V_per_m2": 4.02, "asymmetry": 0.0, "Vzz_axis": "along c", "isotope": "177Hf", "quadrupole_coupling_size_MHz": 328, "highest_NQR_line_MHz": 70.3}, "Zr": {"Vzz_1e21_V_per_m2": 0.98, "asymmetry": 0.0, "isotope": "91Zr", "quadrupole_coupling_size_MHz": 4.16, "highest_NQR_line_MHz": 1.25}, "C": {"Vzz_1e21_V_per_m2": 0.18, "asymmetry": 0.0}}}, "structure": {"cell": {"a": 3.304, "c": 5.38}, "sites": [["Hf", "1a", 0, 0, 0], ["Zr", "1b", "1/3", "2/3", 0.4696], ["C", "1c", "2/3", "1/3", 0.2291]], "relaxed_in": "r²SCAN", "starting_structure": "a calculated one from the Alexandria database"}, "ground_state": {"method": "r²SCAN", "program": "dft", "energy_above_hull_meV_per_atom": 59, "magnetic_order": "none"}, "notes_on_the_results": {"notes": ["At Zr and C, a coarser mesh of k-points may change the gradient by up to a quarter, or by 0.04 × 10²¹ V/m² where it is small."]}, "run_times": {"this_property": ["r²SCAN single point with electric field gradients (3 atoms, 24,276 k-points): 26 s on 16 vCPUs (AMD EPYC).", "r²SCAN single point with electric field gradients (3 atoms, 8,820 k-points): 35 s on 4 vCPUs (AMD EPYC).", "Together these used 9.3 vCPU-minutes."]}}